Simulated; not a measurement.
{"formula": "YCu9In2", "space_group": "R-3m", "property": "relaxed structure and formation energy", "method": {"name": "r²SCAN", "program": "dft", "known_error": "On alloys and other crystals with few anions or none in our tests, it missed measured formation enthalpies by 0.05 eV per atom and volumes by 1.5% on average. Its competing phases and elements may have used any of our builds. Put on one zero, their energies agreed within 0.13 meV per atom in nine of ten, but about one magnetic run in fifty ended in another state."}, "notes": ["A learned potential took the relaxation's first steps, and DFT finished it. No distortion of lower symmetry was looked for, except any that an order of spins or orbitals brings, so the crystal may be unstable against one.", "The hull is built from a list of measured and predicted phases of these elements, in the same method. Most of those were relaxed by a learned potential and then loosely by DFT, which in a few left the potential's cell as it was.", "In our tests the cohesive energies of 22 transition metals missed by 0.4 eV per atom on average, and a compound carries its elements' errors in proportion.", "The states at the Fermi level are averaged over about 0.1 eV.", "A label such as Cu1 counts that element's sites, in the structure's order.", "The formation energy is relative to hcp Y (ferromagnetic in r²SCAN, unlike the real metal; the moments lower that metal by about 40 meV per Y atom), fcc Cu and tetragonal In."], "caution": "Some of these results are doubtful; see the notes after them.", "structure": {"cell": {"a": 5.002, "c": 24.034}, "sites": [["Y", "3a", 0, 0, 0], ["Cu", "3b", 0, 0, 0.5], ["Cu", "6c", 0, 0, 0.3337], ["Cu", "18h", 0.1651, 0.8349, 0.2494], ["In", "6c", 0, 0, 0.1408]], "relaxed_in": "r²SCAN", "before_relaxation": {"source": "a calculated one from the Alexandria database", "space_group": "R-3m", "cell": {"a": 5.066, "c": 24.335}, "sites": [["Y", "3a", 0, 0, 0], ["Cu", "3b", 0, 0, 0.5], ["Cu", "6c", 0, 0, 0.3335], ["Cu", "18h", 0.1652, 0.8348, 0.2496], ["In", "6c", 0, 0, 0.1404]]}}, "values": {"formation_energy_eV_per_atom": -0.148, "energy_above_hull_meV_per_atom": 16, "cohesive_energy_eV_per_atom": 3.81, "band_gap_eV": 0.0, "states_at_fermi_level_per_eV_per_atom": 0.4, "unenhanced_sommerfeld_coefficient_mJ_per_K2_per_mol_of_atoms": 0.94, "density_g_per_cm3": 8.52, "volume_Å3_per_atom": 14.47, "magnetic_order": "none", "dimensions_of_bonding": 3, "is_polar": false, "nearest_neighbours_Å": {"Cu–Cu": 2.47, "Cu–In": 2.85, "Y–Cu": 2.89}, "neighbours": {"Y": "18 Cu (6 at 2.89 and 12 at 3.21 Å) and 2 In at 3.38 Å", "Cu1": "6 Cu at 2.47 Å and 6 In at 2.95 Å [icosahedron]", "Cu2": "9 Cu (6 at 2.48 and 3 at 2.89 Å) and 3 Y at 2.89 Å", "Cu3": "7 Cu (1 at 2.47, 4 at 2.48 and 2 at 2.52 Å), 3 In (2 at 2.85 and 1 at 2.98 Å) and 2 Y at 3.21 Å [icosahedron]", "In": "12 Cu (6 at 2.85, 3 at 2.95 and 3 at 2.98 Å), 3 In at 3.14 Å and 1 Y at 3.38 Å"}, "lowest_mixture_of_other_formulas": [{"formula": "Cu", "share_of_atoms": 0.583}, {"formula": "YCu4In", "space_group": "F-43m", "share_of_atoms": 0.25, "formation_energy_eV_per_atom": -0.304, "structure_is_from": "the Materials Project"}, {"formula": "YIn3", "space_group": "Pm-3m", "share_of_atoms": 0.167, "formation_energy_eV_per_atom": -0.528, "structure_is_from": "the Materials Project"}], "energy_above_that_mixture_meV_per_atom": 16}, "notes_on_the_results": {"notes": ["Another structure of this formula, one built by analogy with a form of GdCu₉In₂, in space group P4/mbm, lies 10 meV per atom below the crystal. That structure has a formation energy of −0.157 eV per atom and 14.4 Å³ per atom, and is listed with 24 atoms in its primitive cell. On its own mesh of k-points, that structure's gap is zero in r²SCAN.", "No lower state came from starting with parallel spins."]}, "run_times": {"relaxation_and_ground_state": ["The learned potential PET-MAD, first guess at the structure, which DFT may not use (12 atoms): 13 s on 4 vCPUs (AMD EPYC).", "r²SCAN single point, 5 runs (12 atoms): from 11 s (64 k-points, spin-polarised) to 23 s (500 k-points) on 4 vCPUs (AMD EPYC), summing to 81 s.", "r²SCAN relaxation, 2 runs (12 atoms, 5 steps): 12 s (256 k-points) and 14 s (500 k-points) on 16 vCPUs (AMD EPYC).", "r²SCAN single point with band energies (12 atoms, 256 k-points, bands at 150 k-points): 15 s on 16 vCPUs (AMD EPYC).", "Together these used 17 vCPU-minutes."]}}